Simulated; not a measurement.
{"subject": "Segregation of Ag in place of Al to the Σ5 (210)[001] symmetric tilt boundary of Al3Sc (L12)", "series": ["Guests in place of Al at the Σ5 (210)[001] symmetric tilt boundary of Al3Sc (L12), in which the guest changes", "Ag in place of Al at the grain boundaries of Al3Sc (L12), in which the boundary changes"], "method": "Plane-wave PAW r²SCAN, at a cutoff of 420 eV, with no spin–orbit coupling, zero-point energy or entropy. The periodic cell has 168 sites and one guest for every 1.12 nm² of the boundary, 9.1 Å from its images. Its size is fixed, and its second boundary, whose atoms are held, is 13.2 Å away. The learned potential PET-MAD proposed forms at the boundary from 52 starts. r²SCAN relaxed 6 of those forms, mostly the likeliest to be lowest. The perfect crystal, in a cell of 108 sites, was searched likewise. Throughout, the perfect crystal included, the guest replaces one Al atom. It may prefer another sort of site, which isn't compared here. A guest beside a vacancy wasn't tried, and a large one may lie lower there. Relaxations ran to 0.015 eV/Å, looser than the program's default, on 3 k-points with a Gaussian smearing of 0.25 eV. Each energy is a single point on 18 k-points, at a smearing of 0.15 eV, with a search for lower electronic states, extrapolated to no smearing. In those the program solves a few k-points and interpolates to the rest, which isn't its default, and the search's trials take a coarser mesh. The other cells' meshes are about as dense. The other methods are such single points on r²SCAN's lowest structures, scaled to their own volume of Al3Sc: PBEsol (330 eV, lengths × 0.9961) and RPBE (330 eV, lengths × 1.0128). Neighbours are an element's atoms up to 1.25 times as far as its nearest. A Bader charge is left out where the program warned that the basins are ill-defined. A segregation energy is a form's energy less that of the guest's lowest form in the perfect crystal, so a negative one means that the boundary binds it. Whether the guest would dissolve or precipitate isn't tested.", "known_errors": "In our tests on 6 cases in conducting compounds, twice the area moved the lowest segregation energy by 0.03 eV on average (3% of the mean size, and at most 0.05 eV), and the change in the work of separation by 0.02 eV on average (2% of the mean size, and at most 0.03 eV). Harder searches on other potentials found a form over 0.05 eV lower, in the bulk or at the boundary, in 1 of 20 random cases, and on the faces in 1 of 20. The wider cells were of NiAl, RuAl and TiN, the searches were in those, ZrN and TaN, and neither had a silicide or an antisite.", "lab_check": "Too few measurements could be compared to pass or fail our segregation energies in conducting compounds. Against the only one, a loosely measured free energy in NiAl, r²SCAN bound the guest too strongly, by 438% of the measured size.", "clean_boundary": {"method": "r²SCAN", "crystal": "L12", "sigma": 5, "disorientation_deg": 36.87, "energy_J_m2": 0.9, "excess_volume_A": 0.41, "work_of_separation_J_m2": 2.28, "roomiest_hole_radius_A": 2.34, "roomiest_hole_radius_in_the_bulk_A": 2.04, "repeat_in_coincidence_cells": 1, "found_by": "A search of 1,721 trials on interatomic potentials, ranked by the learned PET-MAD, varied the grains' slide, the boundary's number of atoms and its repeat, at the crystal's composition. r²SCAN relaxed the lowest candidates, and this is the lowest of those that ended soundly, or the simplest that ties with it. Another form lies within 3% of its energy."}, "in_the_perfect_crystal": [{"form": "in place of Al", "r²SCAN": {"site_without_the_guest": {"neighbours": "4 Sc at a mean 2.89 Å and 8 Al at a mean 2.89 Å", "Voronoi_volume_A3": 17.1}, "guest_to_neighbours_A": {"Al": [2.86, 2.86, 2.87, 2.87, 2.87, 2.87, 2.87, 2.87], "Sc": [2.95, 2.95, 2.95, 2.95]}, "guest_Voronoi_volume_A3": 17.1, "largest_move_of_the_host_A": 0.06, "guest_Bader_charge_e": -1.28}}], "at_the_boundary": [{"form": "in place of Al, 0.2 Å from the plane (the roomiest site)", "such_places_per_nm2": 5.36, "r²SCAN": {"site_without_the_guest": {"neighbours": "6 Al at a mean 2.71 Å and 4 Sc at a mean 3.19 Å", "Voronoi_volume_A3": 18.8}, "guest_to_neighbours_A": {"Al": [2.53, 2.55, 2.63, 2.74, 2.75, 2.79], "Sc": [3.13, 3.14, 3.38, 3.38]}, "guest_Voronoi_volume_A3": 18.6, "largest_move_of_the_host_A": 0.1, "segregation_energy_eV": -0.59}}, {"form": "in place of Al, 1.3 Å from the plane", "such_places_per_nm2": 5.36, "r²SCAN": {"site_without_the_guest": {"neighbours": "6 Al at a mean 2.77 Å and 4 Sc at a mean 2.91 Å", "Voronoi_volume_A3": 17.1}, "guest_to_neighbours_A": {"Al": [2.54, 2.65, 2.71, 2.74, 2.74, 3.11], "Sc": [2.89, 2.89, 3.0, 3.0]}, "guest_Voronoi_volume_A3": 17.2, "largest_move_of_the_host_A": 0.06, "guest_Bader_charge_e": -1.81, "segregation_energy_eV": -0.33}}, {"form": "in place of Al, 1.9 Å from the plane", "such_places_per_nm2": 5.36, "r²SCAN": {"site_without_the_guest": {"neighbours": "8 Al at a mean 2.85 Å and 4 Sc at a mean 3.06 Å", "Voronoi_volume_A3": 17.5}, "guest_to_neighbours_A": {"Al": [2.68, 2.69, 2.72, 2.73, 2.84, 2.84, 3.01, 3.01], "Sc": [3.05, 3.06, 3.18, 3.25]}, "guest_Voronoi_volume_A3": 17.3, "largest_move_of_the_host_A": 0.13, "segregation_energy_eV": -0.27}}, {"form": "in place of Al, 2.2 Å from the plane", "such_places_per_nm2": 5.36, "r²SCAN": {"site_without_the_guest": {"neighbours": "6 Al at a mean 2.77 Å and 4 Sc at a mean 2.90 Å", "Voronoi_volume_A3": 17.2}, "guest_to_neighbours_A": {"Al": [2.57, 2.71, 2.71, 2.72, 2.74, 3.08], "Sc": [2.93, 2.93, 2.97, 2.97]}, "guest_Voronoi_volume_A3": 17.4, "largest_move_of_the_host_A": 0.06, "segregation_energy_eV": -0.23}}, {"form": "in place of Al, 2.9 Å from the plane", "such_places_per_nm2": 5.36, "r²SCAN": {"site_without_the_guest": {"neighbours": "8 Al at a mean 2.88 Å and 4 Sc at a mean 3.00 Å", "Voronoi_volume_A3": 17.5}, "guest_to_neighbours_A": {"Al": [2.71, 2.82, 2.86, 2.86, 2.87, 2.87, 2.91, 2.93], "Sc": [2.99, 3.0, 3.14, 3.14]}, "guest_Voronoi_volume_A3": 17.6, "largest_move_of_the_host_A": 0.11, "segregation_energy_eV": -0.19}}, {"form": "in place of Al, 3.8 Å from the plane (the tightest site)", "such_places_per_nm2": 5.36, "r²SCAN": {"site_without_the_guest": {"neighbours": "8 Al at a mean 2.86 Å and 4 Sc at a mean 2.94 Å", "Voronoi_volume_A3": 16.9}, "guest_to_neighbours_A": {"Al": [2.68, 2.68, 2.85, 2.86, 2.87, 2.87, 2.94, 2.94], "Sc": [2.93, 2.97, 3.0, 3.09]}, "guest_Voronoi_volume_A3": 16.9, "largest_move_of_the_host_A": 0.07, "segregation_energy_eV": -0.03}}], "lowest_form": {"segregation_energy_eV": {"r²SCAN": -0.59, "PBEsol": -0.55, "RPBE": -0.49}, "agreement": "The methods agree on the sign. In r²SCAN, PBEsol and RPBE the boundary binds the guest. They span 0.10 eV, or 17% of the largest."}, "cohesion": {"method": "The cell is parted at the weakest cut that was found for the clean boundary (others may be as weak) by 13 Å of vacuum, with a dipole correction, and relaxed. The change in the work of separation is the guest's energy on the faces less that in its lowest form at the boundary (Rice and Wang's measure), so a positive one strengthens it and a negative one embrittles it. This is ideal brittle parting, with no plasticity, and it matters only as far as the guest gathers there. r²SCAN relaxed 5 of the potential's forms on the faces.", "lab_check": "Too few measurements could be compared to pass or fail our changes to cohesion in conducting compounds. r²SCAN had the right sign for 0 of 2 guests that mechanical tests find to strengthen NiAl's boundaries, or for 2 of 2 with the guest left where the cut finds it. No other compound was checked.", "with_the_guest_in_its_lowest_form_on_or_just_under_either_face": {"form": "in place of Al, 0.9 Å beneath the outermost plane of a face that ends in Al, though open to the vacuum", "r²SCAN": {"site_without_the_guest": {"neighbours": "5 Al at a mean 2.78 Å and 2 Sc at a mean 2.88 Å"}, "guest_to_neighbours_A": {"Al": [2.76, 2.76, 2.81, 2.81, 2.91], "Sc": [2.9, 2.9]}, "largest_move_of_the_host_A": 0.06, "guest_Bader_charge_e": -0.91, "change_in_work_function_eV": 0.02, "segregation_energy_eV": -0.2}, "change_in_work_of_separation_eV_per_guest": {"r²SCAN": 0.39, "PBEsol": 0.45, "RPBE": 0.23}, "at_this_coverage": {"r²SCAN": {"J_m2": 0.06, "percent_of_the_clean_work": 2.4}}, "agreement": "The methods agree on the sign. In r²SCAN, PBEsol and RPBE it raises the work of separation of the boundary. They span 0.22 eV, or 49% of the largest."}, "with_the_guest_left_where_that_cut_finds_it": {"form": "in place of Al, 0.2 Å beneath the outermost plane of a face that ends in Al", "r²SCAN": {"site_without_the_guest": {"neighbours": "4 Al at a mean 2.77 Å and 2 Sc at a mean 2.89 Å"}, "guest_to_neighbours_A": {"Al": [2.64, 2.65, 2.66, 2.69], "Sc": [2.98, 2.98]}, "largest_move_of_the_host_A": 0.11, "guest_Bader_charge_e": -1.29, "change_in_work_function_eV": -0.22, "segregation_energy_eV": 0.14}, "change_in_work_of_separation_eV_per_guest": {"r²SCAN": 0.73, "PBEsol": 0.75, "RPBE": 0.54}, "at_this_coverage": {"r²SCAN": {"J_m2": 0.1, "percent_of_the_clean_work": 4.6}}, "agreement": "The methods agree on the sign. In r²SCAN, PBEsol and RPBE it raises the work of this parting, which isn't the easiest. They span 0.21 eV, or 28% of the largest."}}, "structure": {"about": "The lowest form at the boundary, relaxed in r²SCAN, in Å, from the guest outwards. The boundary is normal to z.", "cell": [[12.26, 0.0, 0.0], [0.0, 9.138, 0.0], [0.0, 0.0, 26.415]], "atoms": "Ag 0.00 0.00 0.00; Al 0.01 2.08 1.45; Al 0.01 -0.84 2.41; Al 0.01 -2.43 -1.00; Al -2.04 -0.74 -1.68; Al 2.04 -0.74 -1.68; Al 0.00 1.05 -2.59; Sc -2.08 2.25 -0.64; Sc 2.09 2.25 -0.64; Sc -2.07 -2.43 1.10; Sc 2.08 -2.43 1.10; Sc -2.04 1.06 3.18; Sc 2.05 1.06 3.18; Al 0.01 -1.68 -3.66; Al -4.08 -0.01 0.00; Al 4.08 -0.01 0.01; Al 0.00 3.73 -2.04; Al 0.01 4.56 0.41; Al 0.01 -3.51 3.07; Al -2.03 3.81 2.13; Al 2.04 3.81 2.13; Al -2.03 -1.70 4.03; Al -4.09 2.08 1.49; Al 2.04 -1.70 4.03; Al 4.10 2.08 1.49; Al -4.08 -0.84 2.47; Al 4.10 -0.84 2.47; Sc -2.03 -3.50 -2.74; Sc 2.04 -3.50 -2.74; Al -4.08 -2.48 -1.05; Al 4.09 -2.48 -1.05; Sc -2.03 0.14 -4.52; Sc 2.04 0.14 -4.52; Al -4.08 1.06 -2.64; Al 4.09 1.06 -2.64; Al 0.01 2.89 4.08; Al 0.01 0.15 5.00; Al -2.04 2.86 -3.60; Al 2.05 2.86 -3.60; Al -4.07 -1.67 -3.66; Al 4.08 -1.67 -3.66; Al 0.01 1.97 -5.42; Al -4.09 3.75 -2.05; Al 4.10 3.75 -2.05; Al -4.09 4.55 0.42; Al 4.10 4.55 0.42; Al -4.08 -3.51 3.08; Al 4.10 -3.51 3.08; Al 0.01 -4.40 -4.59; Al -2.03 -2.59 -5.48; Al 2.04 -2.59 -5.48; Al -6.13 -0.74 -1.70; Al 0.01 -2.60 5.86; Al 0.01 -0.77 -6.38; Al -4.08 2.89 4.10; Al 4.09 2.89 4.10; Al -4.08 0.16 5.03; Al 4.09 0.16 5.03; Sc -6.12 2.19 -0.65; Al -2.03 1.97 5.91; Al 2.04 1.97 5.91; Sc -6.13 -2.39 1.09; Sc -2.04 -4.44 4.95; Sc 2.05 -4.44 4.95; Sc -6.12 1.06 3.20; Al -4.08 1.97 -5.43; Al 4.09 1.97 -5.43; Sc -2.04 -0.77 6.81; Sc 2.05 -0.77 6.81; Al -6.13 3.82 2.15; Al -6.12 -1.71 4.05; Al -4.08 -4.40 -4.60; Al 4.09 -4.40 -4.60; Sc -6.13 -3.49 -2.76; Al -4.08 -2.60 5.86; Al 4.09 -2.60 5.86; Al -4.08 -0.76 -6.38; Sc -6.12 0.14 -4.52; Al 4.09 -0.76 -6.38; Al -2.04 1.06 -7.28; Al 2.05 1.06 -7.28; Al -6.13 2.87 -3.61; Sc -2.04 3.80 -6.38; Sc 2.05 3.80 -6.38; Al 0.00 3.80 6.81; Al 0.00 1.06 7.77; Al 0.01 -3.50 -7.34; Al -6.12 -2.59 -5.49; Sc -2.04 -1.67 -8.24; Sc 2.05 -1.67 -8.24; Al 0.01 2.87 -8.17; Al -2.04 -3.51 7.71; Al 2.05 -3.51 7.71; Al -6.13 1.97 5.92; Al 0.01 -1.70 8.61; Al -4.08 3.80 6.82; Al 4.09 3.80 6.82; Al -4.08 1.06 7.77; Al 4.09 1.06 7.77; Sc -6.12 -4.44 4.96; Al -4.08 -3.50 -7.34; Al 4.09 -3.50 -7.34; Al 0.00 0.15 -9.10; Sc -6.12 -0.77 6.82; Sc -2.04 2.90 8.67; Sc 2.05 2.90 8.67; Al -6.13 1.06 -7.28; Al -4.08 2.87 -8.17; Al 4.09 2.87 -8.17; Sc -6.12 3.81 -6.39; Al -4.08 -1.70 8.61; Al 4.09 -1.70 8.61; Al -2.04 0.17 9.59; Al 2.05 0.17 9.59; Al -4.08 0.15 -9.10; Al 4.09 0.15 -9.10; Al -2.04 -4.40 -9.16; Al 2.05 -4.40 -9.16; Sc -6.12 -1.67 -8.24; Sc -2.04 1.97 -10.02; Sc 2.05 1.97 -10.02; Al 0.01 -2.59 -10.13; Al -6.12 -3.51 7.71; Al 0.00 -4.43 9.54; Al 0.00 1.97 10.56; Sc -2.04 -2.60 10.45; Sc 2.05 -2.60 10.45; Sc -6.12 2.90 8.68; Al 0.01 -0.70 11.17; Al -4.08 -2.59 -10.13; Al 4.09 -2.59 -10.13; Al -2.04 -0.79 -11.06; Al 2.05 -0.79 -11.06; Al -4.08 -4.43 9.54; Al 4.09 -4.43 9.54; Al -6.12 0.17 9.60; Al 0.01 3.87 -10.73; Al -4.08 1.97 10.56; Al 4.09 1.97 10.56; Al 0.01 0.96 -11.73; Al -6.12 -4.40 -9.16; Sc -6.12 1.97 -10.02; Al -4.08 -0.70 11.17; Al 4.09 -0.70 11.17; Al -4.08 3.87 -10.73; Al 4.09 3.87 -10.73; Al -2.04 3.78 11.50; Al 2.05 3.78 11.50; Sc -6.12 -2.60 10.45; Al -4.08 0.96 -11.73; Al 4.09 0.96 -11.73; Al -6.12 -0.79 -11.06; Al 0.01 -3.61 12.16; Sc -2.04 0.85 12.55; Sc 2.05 0.85 12.55; Sc -2.04 -3.71 -12.12; Sc 2.05 -3.71 -12.12; Al 0.01 -1.52 -12.77; Al -4.08 -3.61 12.16; Al 4.09 -3.61 12.16; Al -4.08 -1.52 -12.77; Al 4.09 -1.52 -12.77; Al 0.01 3.05 -13.21; Al -6.12 3.78 11.50; Sc -6.12 0.85 12.55; Sc -6.12 -3.71 -12.12; Al -4.08 3.05 -13.21; Al 4.09 3.05 -13.21"}, "run_times": ["relaxations with the learned potential PET-MAD, which propose the guest's sites, 3 runs (108 to 168 atoms): 49 to 318 s each on 16 vCPUs (AMD EPYC).", "r²SCAN relaxation, 17 runs (108 to 168 atoms): 67 to 336 s each on 8 vCPUs (AMD EPYC, Intel Xeon).", "r²SCAN single point, with a search for lower electronic states, in the DFT code, 2 runs (108 atoms): 339 to 361 s each on 8 vCPUs (AMD EPYC).", "PBEsol stresses of the perfect crystal, for its lattice, in the DFT code (4 atoms): 5 s on 16 vCPUs (AMD EPYC).", "PBEsol single point, with a search for lower electronic states, in the DFT code, 2 runs (108 atoms): 101 to 112 s each on 8 vCPUs (AMD EPYC, Intel Xeon).", "RPBE stresses of the perfect crystal, for its lattice, in the DFT code (4 atoms): 5 s on 16 vCPUs (AMD EPYC).", "RPBE single point, with a search for lower electronic states, in the DFT code, 2 runs (108 atoms): 108 to 117 s each on 8 vCPUs (AMD EPYC, Intel Xeon).", "r²SCAN single point, with a search for lower electronic states, in the DFT code, 9 runs (168 atoms): 26 to 46 s each on one H200.", "r²SCAN single point, with a search for lower electronic states, in the DFT code (168 atoms): 35 s on one H100.", "PBEsol single point, with a search for lower electronic states, in the DFT code, 2 runs (168 atoms): 284 to 291 s each on 16 vCPUs (AMD EPYC, Intel Xeon).", "RPBE single point, with a search for lower electronic states, in the DFT code, 2 runs (168 atoms): 296 to 361 s each on 16 vCPUs (Intel Xeon).", "PBEsol single point, with a search for lower electronic states, in the DFT code, 3 runs (168 atoms): 21 to 24 s each on one H200.", "RPBE single point, with a search for lower electronic states, in the DFT code, 3 runs (168 atoms): 22 to 26 s each on one H200."]}